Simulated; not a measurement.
{"formula": "InGa3", "space_group": "Cmcm", "property": "relaxed structure and formation energy", "method": {"name": "r²SCAN", "program": "dft", "known_error": "On alloys and other crystals with few anions or none in our tests, it missed measured formation enthalpies by 0.05 eV per atom and volumes by 1.5% on average. Its competing phases and elements may have used any of our builds. Put on one zero, their energies agreed within 0.13 meV per atom in nine of ten, but about one magnetic run in fifty ended in another state."}, "notes": ["The hull is built from a list of measured and predicted phases of these elements, in the same method. Most of those were relaxed by a learned potential and then loosely by DFT, which in a few left the potential's cell as it was.", "The states at the Fermi level are averaged over about 0.1 eV.", "A label such as Ga1 counts that element's sites, in the structure's order.", "The formation energy is relative to tetragonal In and α-Ga."], "values": {"formation_energy_eV_per_atom": 0.075, "energy_above_hull_meV_per_atom": 75, "cohesive_energy_eV_per_atom": 2.65, "band_gap_eV": 0.0, "states_at_fermi_level_per_eV_per_atom": 0.34, "unenhanced_sommerfeld_coefficient_mJ_per_K2_per_mol_of_atoms": 0.81, "density_g_per_cm3": 6.6, "volume_Å3_per_atom": 20.38, "magnetic_order": "none", "dimensions_of_bonding": 3, "is_polar": false, "nearest_neighbours_Å": {"Ga–Ga": 2.64, "In–Ga": 3.03}, "neighbours": {"In": "11 Ga at 3.03 to 3.31 Å and 2 In at 3.55 Å", "Ga1": "6 Ga (2 at 2.64 and 4 at 2.83 Å) and 3 In (1 at 3.11 and 2 at 3.31 Å)", "Ga2": "5 Ga at 2.64 to 2.83 Å and 4 In (2 at 3.03 and 2 at 3.27 Å)"}, "lowest_mixture_of_other_formulas": [{"formula": "Ga", "share_of_atoms": 0.75}, {"formula": "In", "share_of_atoms": 0.25}], "energy_above_that_mixture_meV_per_atom": 75}, "structure": {"cell": {"a": 4.443, "b": 11.144, "c": 6.585}, "sites": [["In", "4c", 0, 0.0592, 0.25], ["Ga", "4c", 0, 0.7799, 0.25], ["Ga", "8f", 0, 0.3803, 0.0463]], "relaxed_in": "r²SCAN", "before_relaxation": {"source": "a calculated one from the Alexandria database", "space_group": "Cmcm", "cell": {"a": 4.677, "b": 11.047, "c": 6.567}, "sites": [["In", "4c", 0, 0.0771, 0.25], ["Ga", "4c", 0, 0.7958, 0.25], ["Ga", "8f", 0, 0.3792, 0.0431]]}}, "notes_on_the_results": {"notes": ["DFT reaches this structure both by itself and after a learned potential has taken the relaxation's first steps. No distortion of lower symmetry was looked for, except any that an order of spins or orbitals brings, so the crystal may be unstable against one.", "Another structure of this formula, one built by analogy with a form of Tl₃In, in space group Cmmm, lies 50 meV per atom above the crystal.", "No moments survive from a start with parallel spins."]}, "run_times": {"relaxation_and_ground_state": ["The learned potential PET-MAD, first guess at the structure, which DFT may not use (8 atoms): 10 s on 4 vCPUs (Intel Xeon).", "r²SCAN single point, 5 runs (8 atoms): from 8 s (192 k-points, light settings) to 19 s (600 k-points) on 4 vCPUs (AMD EPYC), summing to 67 s.", "r²SCAN relaxation, 3 runs (8 atoms): from 13 s (240 k-points, 11 steps) to 17 s (240 k-points, 9 steps) on 16 vCPUs (AMD EPYC), summing to 45 s.", "r²SCAN relaxation (8 atoms, 96 k-points, 6 steps): 12 s on 4 vCPUs (AMD EPYC).", "r²SCAN single point with band energies (8 atoms, 300 k-points, bands at 244 k-points): 9 s on 16 vCPUs (AMD EPYC).", "Together these used 20 vCPU-minutes."]}}